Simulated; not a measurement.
{"formula": "Zr5Fe3", "space_group": "P4/mmm", "property": "magnetocrystalline anisotropy and orbital moments", "method": {"name": "r²SCAN with spin–orbit coupling, in the projected form, by second variation, summed by tetrahedra", "program": "dft", "known_error": "On 20 ferromagnetic metals in our tests, given their measured structures and orders, it had the measured easy direction for 16 and the anisotropy constant within a factor of two for 10, but another order can reverse its sign. r²SCAN has no unique form for spins that can tilt. On 60 random magnets with small cells, in the DFT code but with smearing, older PAW data and coarser k-meshes, the spin–orbit part in its multicollinear form, which we trust less, differed from the projected form's by a median of 21%, and had the other sign for 6. In the projected form, second variation came within 10% of self-consistent runs for 56 of the 58 of those that had both."}, "notes": ["The anisotropy field is 2K/M, the magnetic hardness is √(K/μ₀M²), and the bound on the energy product is for a coercivity as large as that field.", "The anisotropy is for 0 K, and includes the dipolar energy. We haven't tested the orbital moments against measurements.", "An element's sites are numbered as they come in the structure.", "The remaining notes are on the crystal's structure and ground state.", "r²SCAN puts the magnetic metals Cr, Fe and Co too low in energy beside many of their compounds, so one that has been made can seem unstable, most of all where that element is among its competing phases.", "r²SCAN can give a metal moments that are too large, or that the real one lacks, and can choose the wrong order."], "structure": {"cell": {"a": 3.228, "c": 14.031}, "sites": [["Zr", "1a", 0, 0, 0], ["Zr", "2g", 0, 0, 0.2254], ["Zr", "2h", 0.5, 0.5, 0.3878], ["Fe", "1b", 0, 0, 0.5], ["Fe", "2h", 0.5, 0.5, 0.1164]], "relaxed_in": "r²SCAN", "starting_structure": "a guess, made by putting other elements into a known structure and scaling its cell"}, "values": {"anisotropy_constant_MJ_per_m3": 1.34, "anisotropy_energy_meV_per_magnetic_atom": 0.41, "easy_axis": "c", "direction_is_clear_of_the_k_point_error": true, "anisotropy_field_T": 11, "magnetic_hardness_parameter": 4.23, "bound_on_the_energy_product_kJ_per_m3": 19, "spin_magnetisation_T": 0.31, "orbital_moments_μB": {"spins along c": {"Zr1": -0.02, "Zr2": -0.008, "Zr3": -0.009, "Fe1": 0.046, "Fe2": 0.046}, "spins along a": {"Zr1": -0.02, "Zr2": -0.008, "Zr3": -0.006, "Fe1": 0.043, "Fe2": 0.043}}}, "ground_state": {"method": "r²SCAN", "program": "dft", "energy_above_hull_meV_per_atom": 115, "magnetic_order": "ferrimagnetic"}, "notes_on_the_results": {"notes": ["Spin–orbit coupling is added to the collinear state by second variation. In r²SCAN the spin moments within atomic spheres are Zr1 −0.54, Zr2 −0.13, Zr3 −0.10, Fe1 1.91, Fe2 1.86 μB. The magnetic atoms are taken to be those of Fe1 and Fe2.", "The easy axis is c. Spins at right angles to it, along a, cost 0.41 meV per magnetic atom more, so K = 1.34 MJ/m³, to within about 0.05 from the k-points and how they are summed.", "In meV per magnetic atom, the energy along a less that along c is made of +0.381 from spin–orbit coupling in second variation with smearing, +0.032 from removing the smearing and −0.004 from the dipolar fields between the atoms (without a sample's shape). Half the change in each element's spin–orbit energy is Zr +0.200, Fe +0.177. That splits what two elements cause together equally between them, and would add up to the first part if second order were exact.", "Orbital moments are means over a site's atoms, projected on orthogonalised (Löwdin) atomic orbitals, in second variation, and positive where parallel to the atom's spin.", "The dipolar part is summed over the spin density of the run without spin–orbit coupling. It leaves out each atom's field on itself, taking an atom to be all the points that lie nearest to it.", "In its projected form, r²SCAN sees the spin density only along the direction that is being tested, so a tilt of the spins away from that direction has no exchange field.", "The finest k-mesh has 2,304 points. The directions' energies are summed on it by tetrahedra, which have no smearing but converge more slowly with the k-mesh. The density, the spin and orbital moments and the elements' shares have a Gaussian smearing of 0.1 eV. The PAW data and the cutoff, of 561 eV, are the defaults of the DFT code."]}, "run_times": {"this_property": ["r²SCAN single point (8 atoms, 288 k-points, spin-polarised): 21 s on 4 vCPUs (Intel Xeon).", "NumPy and SciPy, dipolar sum over the spin density: 3 s on 4 vCPUs (Intel Xeon).", "r²SCAN single point with force-theorem magnetic anisotropy, continued from the converged state (8 atoms, 288 k-points, 2,304-point k-mesh for the non-self-consistent bands, spin-polarised): 2.2 min on 4 vCPUs (Intel Xeon).", "Together these used 10 vCPU-minutes."]}}